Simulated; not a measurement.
{"formula": "Cs2AgCrBr6", "space_group": "Fm-3m", "property": "effective masses", "method": {"name": "r²SCAN+U+rVV10 without spin–orbit coupling or phonons, as the bare bands' conductivity masses, averaged over each edge's carriers at 300 K", "program": "The DFT code and BoltzTraP2 26.3.1", "known_error": "We have no test on magnets, whose masses depend strongly on the functional and the U."}, "notes": ["The distance to the next band is the least at one k-point, among the states within 0.1 eV of the edge.", "The masses are averaged over magnetic domains.", "The moments are held in their order, which a real crystal may have lost at 300 K. Another order, even of nearly the same energy, can halve or double a heavy mass.", "These masses can depend strongly on the U, and with the same U two codes differed by a quarter in one of our tests. Real carriers in such a crystal may hop as small polarons, which are left out.", "The remaining notes are on the crystal's structure and ground state.", "In our tests on five chlorides and bromides, the gap in r²SCAN with a U was up to 1.5 eV too narrow.", "r²SCAN+U+rVV10 can choose the wrong magnetic order, or give one to a crystal that really has none."], "structure": {"cell": {"a": 10.682}, "sites": [["Cs", "8c", 0.25, 0.25, 0.25], ["Ag", "4a", 0, 0, 0], ["Cr", "4b", 0.5, 0.5, 0.5], ["Br", "24e", 0.2625, 0, 0]], "relaxed_in": "r²SCAN+U+rVV10 (U = 1 eV on Cr)", "starting_structure": "a calculated one from the Alexandria database"}, "values": {"electron_mass_mₑ": 0.74, "electron_density_of_states_mass_mₑ": 0.71, "effective_density_of_conduction_states_at_300_K_per_cm3": 1.5e+19, "distance_to_the_next_conduction_band_of_its_spin_eV": 0.52, "hole_mass_mₑ": 0.77, "hole_density_of_states_mass_mₑ": 4.4, "effective_density_of_valence_states_at_300_K_per_cm3": 2.3e+20, "distance_to_the_next_valence_band_of_its_spin_eV": 0.0}, "ground_state": {"method": "r²SCAN+U+rVV10", "program": "dft", "energy_above_hull_meV_per_atom": 3, "magnetic_order": "antiferromagnetic"}, "notes_on_the_results": {"notes": ["The magnetic cell is twice as large as the crystal's primitive cell. That folds the bands, so the next band can be the same one, brought from another wavevector."]}, "run_times": {"this_property": ["r²SCAN+U+rVV10 single point with band energies, 6 runs (20 atoms, 64 k-points, spin-polarised): from 20 s (bands at 18 k-points) to 2.0 min (bands at 320 k-points) on 16 vCPUs (Intel Xeon), summing to 9.4 min.", "BoltzTraP2, band interpolation and Boltzmann transport (20 atoms, 18 bands, 591 irreducible k-points): 10 s on 4 vCPUs (AMD EPYC).", "Together these used 2.5 vCPU-hours."]}}